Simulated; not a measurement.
{"formula": "AgMg2InS4", "space_group": "I-42m", "property": "point defect", "of": {"defect": "Mg vacancy"}, "method": {"name": "HSE06 supercell at one k-point, with the atoms held where r²SCAN left them after a search in PBEsol, and corrected for its size", "program": "VASP 6.6.1, with our DFT code for the band gap and the permittivities, and pydefect 0.10.1 for the correction", "known_error": "This sort of defect wasn't checked systematically, but donors' levels deeper than 0.1 eV were 0.3 eV from measured ones on average, and anion vacancies' 0.5 eV; it binds localised holes less deeply than our study in r²SCAN, by up to 2 eV in the widest gaps."}, "notes": ["Charges from +4 to −2 were calculated, in a supercell of 48 atoms whose images lie 10.8 Å apart. There, at one mean-value k-point, away from Γ, VASP relaxed 33 defect structures with PBEsol, and then, with r²SCAN, the best at each charge that the defect held. A relaxation stops, often at its first step in the second functional, once it is predicted to gain under 4 meV more in the first or 8 meV in the second, and that gain is counted. One that runs out of steps may have up to 50 meV left. The size correction (after Kumagai and Oba) uses a static permittivity of 7.4 to 7.6 by axis.", "Only the nearest neighbours are listed, so longer bonds may be left out.", "The remaining notes are on the crystal's structure and ground state.", "r²SCAN puts Cu's and Ag's filled d levels too high, so such a compound's gap is typically 0.6 to 1.1 eV too narrow, and can close."], "caution": "Some of these results are doubtful; see the notes after them.", "structure": {"cell": {"a": 5.797, "c": 11.238}, "sites": [["Ag", "2a", 0, 0, 0], ["Mg", "4d", 0, 0.5, 0.25], ["In", "2b", 0, 0, 0.5], ["S", "8i", 0.2429, 0.2429, 0.3698]], "relaxed_in": "r²SCAN", "starting_structure": "a calculated one from the Alexandria database"}, "values": {"host_band_gap_eV": 2.82, "stable_charges": [2, 0, -1, -2], "further_charges_may_be_stable": true, "transition_levels": [{"charges": "+2/0", "above_valence_band_eV": 0.71, "below_conduction_band_eV": 2.11}, {"charges": "0/-1", "above_valence_band_eV": null, "below_conduction_band_eV": null}, {"charges": "-1/-2", "above_valence_band_eV": 1.21, "below_conduction_band_eV": 1.6}]}, "ground_state": {"method": "r²SCAN", "program": "our DFT code", "energy_above_hull_meV_per_atom": 15, "magnetic_order": "none"}, "notes_on_the_results": {"notes": ["VASP then ran HSE06 on seven of the defect's structures and on the perfect cell, with the atoms held. Those are the states that were stable in r²SCAN or might become so, and the hybrid hasn't tested any other charge. The valence-band top is the perfect cell's highest level, moved by r²SCAN's step from its k-point to the true top, and the gap of 2.8 eV is HSE06's by our DFT code.", "A hybrid can put a charge's structures and spins in another order than r²SCAN does, and tends to favour bonds between anions. So any other one that r²SCAN had relaxed was to be repeated too, if by r²SCAN's differences of energy it would come within 0.2 eV of being stable in HSE06, within 0.5 eV at a charge that HSE06 hadn't yet run, or within 0.8 eV where it has more such bonds than r²SCAN's choice. That added two runs, at a charge of 0. For the charge of 0, a state with one more such bond and no unpaired electron lies 0.33 eV below the first one that HSE06 ran, and takes its place. r²SCAN had put it 0.38 eV above its own choice.", "As the Fermi level rises through the gap, the defect's charge goes from +2 to 0, then −1, then −2. (+2/0) lies 0.71 eV above the valence-band top and 2.11 eV below the conduction-band bottom. It takes more than one electron at once (negative U), and there the charge +1 lies 0.25 eV higher. (−1/−2) lies 1.21 eV above the valence-band top and 1.60 eV below the conduction-band bottom.", "At a charge of −2, its 4 nearest S (at first 2.45 Å away) move about 0.05 Å inwards. At a charge of −1, with one unpaired electron and 63% of the atoms' spin on one S and one Ag, its 4 nearest S (at first 2.45 Å away) move by up to 0.2 Å outwards and 0.1 Å inwards. At a charge of 0, one S atom nearby moves 1.1 Å towards the site, and then has 1 S at 2.10 Å and 1 In at 2.52 Å, while one other S atom moves 1.0 Å towards the site. At a charge of +2, one S atom nearby moves 3.2 Å, into the empty site, and then has 2 S at 2.12 to 2.18 Å.", "At a charge of +2, +1 and 0 at least one starting structure didn't settle, or rearranged the whole cell, and is left out. At a charge of 0 or above, the vacancy's holes can bond the anions around it in many ways. So further starting structures brought those anions together, or moved one towards the empty site. The most promising new structures, if any, were also relaxed in r²SCAN, and count where it finds them clearly lower. A still lower one isn't ruled out.", "The study in r²SCAN has these doubts, which the hybrid hasn't tested. With the Fermi level at the valence-band top, In on Mg's site and a distant vacancy of In together cost 1.2 eV less, so there this vacancy may turn into such a pair. With the Fermi level at the conduction-band bottom, Ag on Mg's site and a distant vacancy of Ag together may cost less, so there this vacancy may turn into such a pair.", "The charge −1 is stable by only 0.11 eV, which is within this method's error, so it may not be stable at all. HSE06 often makes so wide a gap too narrow, by a few tenths of an eV or, in the widest, by over 2 eV, so levels may lie further from one edge or both than is given, and one just inside the true gap may be missed.", "Separate calculations, on this crystal or similar ones, suggest that, at a charge of +4, +2 or −1, the vacancy may have a lower structure than this search found. So the values that this is estimated to change most aren't given, and others may be off by some tenths of an eV. The other values and notes are for the structures that were found, which may persist behind a barrier that wasn't calculated."]}, "run_times": {"this_property": ["Our DFT code, r²SCAN single point (8 atoms, 75 k-points): 7 s on 4 vCPUs (AMD EPYC).", "Our DFT code, HSE06 single point (8 atoms, 75 k-points): 27 s on 16 vCPUs (AMD EPYC).", "Our DFT code, r²SCAN single point with band energies (8 atoms, 5×5×5 k-mesh, bands at 4 k-points): 8 s on 4 vCPUs (AMD EPYC).", "Our DFT code, r²SCAN DFPT Γ-point phonons, permittivity and Born charges with their ground state (8 atoms, 75 k-points, further k-points of its own for the field's response): 19 s on 16 vCPUs (AMD EPYC).", "pydefect, finite-size charge corrections, 46 runs: 2 to 5 s each on 4 vCPUs (AMD EPYC), summing to 2.0 min.", "Its runs, timed or not, include those on the perfect crystal, and the semilocal search for the defect's structures."]}}